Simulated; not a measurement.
{"formula": "LaRhIrSi2", "space_group": "I-4m2", "property": "relaxed structure and formation energy", "method": {"name": "r²SCAN", "program": "dft", "known_error": "On alloys and other crystals with few anions or none in our tests, it missed measured formation enthalpies by 0.05 eV per atom and volumes by 1.5% on average. Its competing phases and elements may have used any of our builds. Put on one zero, their energies agreed within 0.13 meV per atom in nine of ten, but about one magnetic run in fifty ended in another state."}, "notes": ["A learned potential took the relaxation's first steps, and DFT finished it. No distortion of lower symmetry was looked for, except any that an order of spins or orbitals brings, so the crystal may be unstable against one.", "The values with spin–orbit coupling rest on a further run, with no atom moved. All the others leave it out.", "The hull is built from a list of measured and predicted phases of these elements, in the same method. Most of those were relaxed by a learned potential and then loosely by DFT, which in a few left the potential's cell as it was.", "In our tests the cohesive energies of 22 transition metals missed by 0.4 eV per atom on average, and a compound carries its elements' errors in proportion.", "The states at the Fermi level are averaged over about 0.1 eV.", "The formation energy is relative to double hcp La, fcc Rh, fcc Ir and diamond Si.", "Our list of phases has no other structure of this formula, so none was compared."], "structure": {"cell": {"a": 4.121, "c": 10.39}, "sites": [["La", "2a", 0, 0, 0], ["Rh", "2c", 0, 0.5, 0.25], ["Ir", "2d", 0, 0.5, 0.75], ["Si", "4e", 0, 0, 0.3698]], "relaxed_in": "r²SCAN", "before_relaxation": {"source": "a calculated one from the Alexandria database", "space_group": "I-4m2", "cell": {"a": 4.142, "c": 10.348}, "sites": [["La", "2a", 0, 0, 0], ["Rh", "2c", 0, 0.5, 0.25], ["Ir", "2d", 0, 0.5, 0.75], ["Si", "4e", 0, 0, 0.3726]]}}, "values": {"formation_energy_eV_per_atom": -1.133, "energy_above_hull_meV_per_atom": 0, "cohesive_energy_eV_per_atom": 6.3, "band_gap_eV": 0.0, "states_at_fermi_level_per_eV_per_atom": 0.37, "unenhanced_sommerfeld_coefficient_mJ_per_K2_per_mol_of_atoms": 0.88, "density_g_per_cm3": 9.23, "volume_Å3_per_atom": 17.64, "magnetic_order": "none", "formation_energy_with_spin_orbit_eV_per_atom": -1.128, "band_gap_with_spin_orbit_eV": 0.0, "states_at_fermi_level_with_spin_orbit_per_eV_per_atom": 0.37, "dimensions_of_bonding": 3, "is_polar": false, "nearest_neighbours_Å": {"Ir–Si": 2.41, "Rh–Si": 2.41, "La–Si": 3.21}, "neighbours": {"La": "8 Si at 3.21 Å, 4 Rh at 3.32 Å and 4 Ir at 3.32 Å [2 more Si at 3.84 Å]", "Rh": "4 Si at 2.41 Å, 4 Ir at 2.91 Å and 4 La at 3.32 Å", "Ir": "4 Si at 2.41 Å, 4 Rh at 2.91 Å and 4 La at 3.32 Å", "Si": "2 Rh at 2.41 Å, 2 Ir at 2.41 Å, 1 Si at 2.71 Å and 4 La at 3.21 Å [1 more La at 3.84 Å]"}, "lowest_mixture_of_other_formulas": [{"formula": "La2Rh3IrSi4", "space_group": "P-4m2", "share_of_atoms": 0.5, "formation_energy_eV_per_atom": -1.131, "structure_is_by_analogy": true}, {"formula": "La2RhIr3Si4", "space_group": "P-4m2", "share_of_atoms": 0.5, "formation_energy_eV_per_atom": -1.129, "structure_is_by_analogy": true}], "energy_above_that_mixture_meV_per_atom": -3}, "notes_on_the_results": {"notes": ["The relaxed crystal is itself among the listed phases, one built by analogy with a form of TbRhIrSi₂.", "No lower state came from starting with parallel or opposed spins."]}, "run_times": {"relaxation_and_ground_state": ["The learned potential PET-MAD, first guess at the structure, which DFT may not use (5 atoms): 14 s on 4 vCPUs (AMD EPYC).", "r²SCAN single point, 10 runs: from 6 s (5 atoms, 392 k-points, light settings) to 24 s (10 atoms, 200 k-points, spin-polarised, light settings) on 4 vCPUs (AMD EPYC), summing to 2.0 min.", "r²SCAN single point (10 atoms, 288 k-points, spin-polarised, light settings): 13 s on 16 vCPUs (AMD EPYC).", "r²SCAN relaxation, 2 runs (5 atoms): 17 s (512 k-points, 6 steps) and 20 s (972 k-points, 5 steps) on 4 vCPUs (AMD EPYC).", "r²SCAN single point with band energies (5 atoms, 512 k-points, bands at 210 k-points): 16 s on 4 vCPUs (AMD EPYC).", "r²SCAN single point with density of states (5 atoms, 243 k-points, 1,944-point k-mesh for the density of states): 14 s on 4 vCPUs (AMD EPYC).", "r²SCAN+SOC single point with density of states (5 atoms, 243 k-points, 1,944-point k-mesh for the density of states): 13 s on 16 vCPUs (AMD EPYC).", "Together these used 20 vCPU-minutes."]}}